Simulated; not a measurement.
{"formula": "Na2PbPuTe4", "space_group": "P2/m", "property": "altermagnetism and spin splitting", "method": {"name": "r²SCAN+rVV10", "program": "dft", "known_error": "Its classing of a given order agreed with a second analysis for all 137 antiferromagnets in our tests, so it is as sure as the calculated order and structure."}, "notes": ["The values leave out spin–orbit coupling.", "The remaining notes are on the crystal's structure and ground state.", "A partly filled 5f shell has several states in r²SCAN, and a calculation can end in one that is up to 0.1 eV per atom above the lowest, with another gap and another ranking of the magnetic orders.", "The moments on plutonium are the spins alone, without the orbital moment, which opposes the spin and is usually as large or larger. The real moments on plutonium, and their order, may be quite different, or they may vanish. With five 5f electrons plutonium's real moment is about 1 μB at most, and with six it is zero, so a larger spin here doesn't mean a larger real moment.", "Without spin–orbit coupling, the gap in r²SCAN+rVV10 of a compound of Pb, Bi or Po can be far wider than the real one, as it is in PbTe and Bi₂Te₃.", "r²SCAN+rVV10 can choose the wrong magnetic order, or give one to a crystal that really has none."], "structure": {"cell": {"a": 7.778, "b": 4.517, "c": 7.854, "beta": 109.3}, "sites": [["Na", "1a", 0, 0, 0], ["Na", "1f", 0, 0.5, 0.5], ["Pb", "1e", 0.5, 0.5, 0], ["Pu", "1g", 0.5, 0, 0.5], ["Te", "2m", 0.2596, 0, 0.7371], ["Te", "2n", 0.2639, 0.5, 0.2658]], "relaxed_in": "r²SCAN+rVV10", "starting_structure": "a calculated one from the Alexandria database"}, "values": {"is_altermagnet": false, "largest_spin_moment_within_a_sphere_μB": 4.64}, "ground_state": {"method": "r²SCAN+rVV10", "program": "dft", "energy_above_hull_meV_per_atom": 29, "magnetic_order": "antiferromagnetic"}, "notes_on_the_results": {"notes": ["In the calculated order, spins are opposed in all of the Pu–Pu pairs at 4.52 Å. The real crystal's pattern can be another.", "It isn't an altermagnet, since a translation takes one spin's atoms to the other's, which makes the two spins' bands the same at every k-point. None of the orders that were searched is one."]}}